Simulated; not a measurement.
{"formula": "AgReO4", "space_group": "I4_1/a", "property": "Seebeck coefficient against doping and temperature", "of": {"carriers": "holes"}, "method": {"name": "Boltzmann equation at a constant relaxation time, on HSE06's bands with spin–orbit coupling, as our own script fitted them to its levels and r²SCAN's", "program": "The DFT code and BoltzTraP2 26.3.1", "known_error": "In our only tests with gaps over 1 eV in r²SCAN, on three oxides and TiCoSb, whose gaps reach 2.2 eV, it fell short of all 14 measured coefficients, typically by a third."}, "notes": ["BoltzTraP2 interpolated the bands from 190 k-points that symmetry leaves distinct, and misses further points near the edges by about 1 meV.", "Each mass is that of one parabolic band with as many holes and the same conductivity or Seebeck coefficient.", "The values without an axis are for grains of all orientations side by side.", "While one sign of carrier conducts, the coefficient depends on how the relaxation time changes with energy, and not on its length. The second set of values has scattering in proportion to the density of states, which in doped crystals missed measurements by more, nearly always falling short, and sometimes had the wrong sign.", "Doping only moves the Fermi level in the static crystal's bands, which is crude at 10²¹ per cm³. Phonon drag and polarons are left out, and whether the crystal can be so doped or so heated isn't calculated.", "The remaining notes are on the crystal's structure and ground state.", "r²SCAN puts Cu's and Ag's filled d levels too high, so such a compound's gap is typically 0.8 to 1.5 eV too narrow, and can close."], "caution": "Some of these results are doubtful; see the notes after them.", "values": {"net_doping_per_cm3": [1e+18, 1e+19, 1e+20, 1e+21], "seebeck_coefficient_microvolt_per_K": {"300 K": [786, 588, 389, 192], "600 K": [835, 637, 438, 239], "900 K": [865, 666, 468, 269]}, "seebeck_coefficient_with_scattering_by_density_of_states_microvolt_per_K": {"300 K": [749, 550, 354, 171], "600 K": [832, 633, 435, 240], "900 K": [863, 664, 466, 268]}, "seebeck_coefficient_by_axis_microvolt_per_K": {"a": {"300 K": [786, 588, 389, 192], "600 K": [833, 634, 436, 236], "900 K": [861, 662, 464, 265]}, "c": {"300 K": [784, 586, 389, 207], "600 K": [897, 699, 501, 307], "900 K": [938, 740, 542, 344]}}, "conductivity_over_relaxation_time_1e18_per_ohm_m_s": {"300 K": [0.0063, 0.063, 0.63, 5.7], "600 K": [0.0041, 0.04, 0.4, 3.8], "900 K": [0.0031, 0.031, 0.3, 2.9]}, "conductivity_over_relaxation_time_by_axis_1e18_per_ohm_m_s": {"a": {"300 K": [0.0092, 0.092, 0.91, 8.4], "600 K": [0.0058, 0.058, 0.58, 5.5], "900 K": [0.0043, 0.043, 0.43, 4.1]}, "c": {"300 K": [0.00056, 0.0056, 0.055, 0.48], "600 K": [0.00047, 0.0047, 0.046, 0.46], "900 K": [0.00049, 0.0049, 0.049, 0.49]}}, "fermi_level_below_the_valence_band_top_eV": {"300 K": [-0.18, -0.12, -0.06, 0.0], "600 K": [-0.42, -0.3, -0.18, -0.05], "900 K": [-0.67, -0.49, -0.31, -0.12]}, "conductivity_mass_in_electron_masses": {"300 K": [4.5, 4.5, 4.5, 4.9], "600 K": [7.0, 7.0, 7.0, 7.4], "900 K": [9.2, 9.2, 9.3, 9.7]}, "seebeck_mass_in_electron_masses": {"300 K": [9.6, 9.6, 9.6, 9.0], "600 K": [7.0, 7.0, 7.0, 6.7], "900 K": [5.9, 5.9, 5.9, 5.7]}, "highest_power_factor_over_relaxation_time_1e10_W_per_m_K2_s": {"300 K": 21, "600 K": 22, "900 K": 21}, "doping_at_that_power_factor_per_cm3": {"300 K": 1e+21, "600 K": 1e+21, "900 K": 1e+21}, "seebeck_coefficient_at_that_power_factor_microvolt_per_K": {"300 K": 192, "600 K": 239, "900 K": 269}, "gap_of_these_bands_eV": 3.54}, "structure": {"origin_choice": 2, "cell": {"a": 5.366, "c": 11.583}, "sites": [["Ag", "4a", 0, 0.25, 0.125], ["Re", "4b", 0, 0.25, 0.625], ["O", "16f", 0.1361, 0.02, 0.7097]], "relaxed_in": "r²SCAN", "starting_structure": "a measured one from the Crystallography Open Database"}, "ground_state": {"method": "r²SCAN", "program": "dft", "energy_above_hull_meV_per_atom": 0, "magnetic_order": "none"}, "notes_on_the_results": {"notes": ["The bands are r²SCAN's, corrected by a fit to HSE06's own levels at 36 k-points. Near the edges the fit misses a point that is left out of it by about 1 meV, on average.", "The bands have a gap of 3.54 eV, against a gap of 2.37 eV in r²SCAN with spin–orbit coupling.", "Within 0.3 eV of their top, the valence bands have maxima at a point near k = (0.17, 0.33, 0) (4 valleys) and at a point near k = (0.15, 0.04, 1) (one valley, 0.23 eV lower). Here k is in the reciprocal axes of the conventional cell. Valleys with a barrier of under 15 meV between them count as one.", "The highest power factor is sought among the dopings of 10¹⁷ to 10²¹ per cm³ that give the coefficient the carriers' own sign, and leave the Fermi level within 0.5 eV of the gap. At 300, 600 and 900 K it is still rising at one of those limits."]}, "run_times": {"this_property": ["r²SCAN+SOC single point with band energies, 6 runs (12 atoms, 75 k-points): from 6 s (bands at 6 k-points) to 46 s (bands at 86 k-points) on 16 vCPUs (Intel Xeon), summing to 1.8 min.", "Gaussian-process model of a hybrid's correction to the bands, 3 runs: 2 to 3 s each on 4 vCPUs (Intel Xeon), summing to 7 s.", "HSE06+SOC single point with band energies, 2 runs (12 atoms, 3×3×3 k-mesh, light settings): 65 s (bands at 12 k-points) and 86 s (bands at 18 k-points) on 16 vCPUs (Intel Xeon).", "BoltzTraP2, band interpolation and Boltzmann transport (12 atoms, 13 bands, 190 irreducible k-points): 10 s on 4 vCPUs (Intel Xeon).", "BoltzTraP2, band interpolation and search for valleys (12 atoms, 13 bands, 190 irreducible k-points): 3 s on 4 vCPUs (AMD EPYC).", "Together these used 70 vCPU-minutes."]}}